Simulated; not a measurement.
{"formula": "La2Pd2O5", "space_group": "P4_2/m", "property": "point defect", "of": {"defect": "O vacancy", "site": ["O", "2e", 0, 0, 0.25]}, "method": {"name": "DD-RSH-CAM supercell at one k-point, with the atoms held where r²SCAN left them after a search in PBEsol, and corrected for its size", "program": "VASP 6.6.1, with our DFT code for the band gap and the permittivities, and pydefect 0.10.1 for the correction", "known_error": "Seven anion vacancies' levels were 0.2 eV from measured ones on average."}, "notes": ["The remaining notes are on the crystal's structure and ground state.", "In our tests on compounds of Rh, Ir, Pd, Pt or Au with oxygen or a halogen, the gap in r²SCAN was typically 30 to 50% narrower than HSE06's, which may itself be too wide."], "caution": "Some of these results are doubtful; see the notes after them.", "values": {"host_band_gap_eV": 3.77, "stable_charges": [2, 1, 0], "further_charges_may_be_stable": true, "transition_levels": [{"charges": "+2/+1", "above_valence_band_eV": 2.46, "below_conduction_band_eV": 1.31}, {"charges": "+1/0", "above_valence_band_eV": null, "below_conduction_band_eV": null}]}, "structure": {"cell": {"a": 6.711, "c": 5.625}, "sites": [["La", "4j", 0.1078, 0.2632, 0], ["Pd", "4j", 0.4052, 0.6898, 0], ["O", "2e", 0, 0, 0.25], ["O", "8k", 0.2018, 0.5944, 0.2423]], "relaxed_in": "r²SCAN", "starting_structure": "a measured one from the Crystallography Open Database"}, "ground_state": {"method": "r²SCAN", "program": "our DFT code", "energy_above_hull_meV_per_atom": 0, "magnetic_order": "none"}, "notes_on_the_results": {"notes": ["Charges from +2 to 0 were calculated, in a supercell of 72 atoms whose images lie 11.0 Å apart. There, at one mean-value k-point, away from Γ, VASP relaxed six defect structures with PBEsol, and then, with r²SCAN, the best at each charge that the defect held. A relaxation stops, often at its first step in the second functional, once it is predicted to gain under 4 meV more in the first or 8 meV in the second, and that gain is counted. One that runs out of steps may have up to 50 meV left. The size correction (after Kumagai and Oba) uses a static permittivity of 17.4 to 18.0 by axis. Of two sites it is on the one that is lowest at a charge of +2, by 0.85 eV in PBEsol. Its other charges were started only there, and on another site its levels may differ.", "VASP then ran DD-RSH-CAM on two of the defect's structures and on the perfect cell, with the atoms held. Those are the states that were stable in r²SCAN or might become so, and the hybrid hasn't tested any other charge. The valence-band top is the perfect cell's highest level, moved by r²SCAN's step from its k-point to the true top, and the gap of 3.8 eV is DD-RSH-CAM's by our DFT code. DD-RSH-CAM's share of exact exchange falls from 100% at short range to 15% at long range, which is the inverse of the crystal's electronic permittivity, and is half way between at 0.3 Å. Where a band edge is made of d levels whose shell isn't full, DD-RSH-CAM's gap can be far too wide: by 1 to 3 eV in the monoxides from MnO to NiO (Liu et al., 2020, J. Phys.: Condens. Matter 32, 015502). In our tests it is 0.7 eV too wide in TiO₂, whose shell is empty, and in LiCoO₂, whose cobalt has no moment, it is 6.5 eV where HSE06 gives 4.2.", "As the Fermi level rises through the gap, the defect's charge goes from +2 to +1, then 0. (+2/+1) lies 2.46 eV above the valence-band top and 1.31 eV below the conduction-band bottom. (+1/0) isn't settled: at a charge of 0, a further electron may well be held like the one before it, but this method can't show by how much. It isn't known whether the defect can turn negative.", "Counting from the valence-band top, the study from r²SCAN's energies, in HSE06's gap of 2.9 eV, has (+2/+1) at 2.40 eV; (+1/0) not settled. That puts (+2/+1) 0.47 eV below HSE06's conduction-band bottom. That study's energy at a charge of +1 isn't plain r²SCAN's, whose self-interaction tends to spread a carrier. The trapped electron's energy is taken from its orbital, as calculated in the same structure without that carrier. Not all of that study's levels are settled.", "At a charge of +2, its 4 nearest La (at first 2.37 Å away) move about 0.2 Å outwards, and its 2 nearest O (at first 2.81 Å away) move about 0.2 Å inwards. At a charge of +1, with one unpaired electron and 70% of the atoms' spin on one Pd, its 4 nearest La (at first 2.37 Å away) move about 0.2 Å outwards, and its 2 nearest O (at first 2.81 Å away) move about 0.2 Å inwards.", "At a charge of +1, DD-RSH-CAM leaves a force of 0.8 eV/Å, net of any in the perfect cell, on an atom, so that state might gain up to some tenths of an eV by relaxing. With self-interaction taken out, the study in r²SCAN traps an electron 0.47 eV from the conduction-band bottom, at a charge of +1. Methods can differ by half an eV or more on such a carrier, even on one structure."]}, "run_times": {"this_property": ["Our DFT code, r²SCAN DFPT permittivity and Born charges with their ground state (18 atoms, 54 k-points, further k-points of its own for the field's response): 22 s on 16 vCPUs (AMD EPYC).", "Our DFT code, RPA@r²SCAN dielectric matrix at one q-point with its ground state (18 atoms, 2 k-points, 1,057 empty bands, 150 eV screening cutoff): 23 s on 16 vCPUs (AMD EPYC).", "Our DFT code, DD-RSH-CAM single point (18 atoms, 54 k-points): 84 s on 16 vCPUs (AMD EPYC).", "Our DFT code, DD-RSH-CAM's screened stand-in single point with band energies (18 atoms, 54 k-points, bands at 2 k-points): 2.1 min on 16 vCPUs (AMD EPYC).", "Our DFT code, r²SCAN single point (18 atoms, 36 k-points): 9 s on 4 vCPUs (AMD EPYC).", "Our DFT code, HSE06 single point with band energies (18 atoms, 54 k-points, bands at 2 k-points): 1.9 min on 16 vCPUs (AMD EPYC).", "Our DFT code, r²SCAN single point with band energies (18 atoms, 90 k-points, bands at 4 k-points): 11 s on 4 vCPUs (AMD EPYC).", "Our DFT code, r²SCAN DFPT Γ-point phonons, permittivity and Born charges with their ground state (18 atoms, 54 k-points, further k-points of its own for the field's response): 55 s on 16 vCPUs (AMD EPYC).", "pydefect, finite-size charge corrections, 10 runs: 2 to 4 s each on 4 vCPUs, summing to 25 s.", "Its runs, timed or not, include those on the perfect crystal, and the semilocal search for the defect's structures."]}}